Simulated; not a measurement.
{"film": "amorphous Si₄O₅N₂", "gas": "N₂", "method": "Plane-wave PAW DFT in VASP 6.6.1, at Γ, in fixed periodic cells with one neutral molecule or atom of the gas. The learned potential PET-MAD-S 1.6, with D3, proposed the sites and paths, and chose the optimiser's steps. Any structure here was then relaxed on r²SCAN+rVV10's own forces, with a cutoff of 400 eV and VASP's standard PAW datasets for most non-metals. Those settings also gave the vibrations, and leave multiple bonds such as N₂'s about 1% too long. Energies are single points at those structures, with more accurate datasets and a cutoff of 600 eV, in r²SCAN+rVV10, rev-vdW-DF2, PBE0-D3(BJ) and r²SCAN. The last lacks long-range dispersion, and any of them may prefer another site or path than the first's. Spin is assumed to be absent. Energies have no zero-point or thermal term, unless they say so.", "cells": "The film is modelled by 6 periodic cells, with no surface, which were chosen from 32 for a low energy, a wide gap and few dangling bonds. First learned NEP potentials quenched them from the melt at a median of about 4 K/ps and a chosen density, with springs against gas molecules, and the learned PET-MAD-S 1.6 annealed those. r²SCAN, in an earlier build of our DFT code, then aged each by keeping whichever of over 100 local disturbances lowered it, and r²SCAN+rVV10 relaxed it to zero stress. This case tried 5 of them, with their atoms relaxed again in VASP.", "check_against_measurements": "This case has no verdict of its own. r²SCAN+rVV10's medians, with zero-point energy, were compared with measurements by marks that were set beforehand. Plain, melt-quenched amorphous SiO₂ passes, against silica glass. For He, Ne, H₂, O₂, Ar and N₂ the barriers to diffusion are off by 0.11 eV (14%) on average, and the permeabilities, at 200 to 1,000 °C, by a factor of 5. With Kr too, the permeabilities' activation energies are off by 0.16 eV (19%). Ar's barriers are too high, and O₂'s and N₂'s too low. SiO₂ of ordinary density that was built by bond switching is too open: its permeabilities are about 30 times too high, and their activation energies just miss their mark of 25%. A looser set of four barriers to diffusion, whose real films may differ from these cells, is off by 44%, and misses its mark of 35%. He's in amorphous ZrSiO₄ is within 1%, and water's is too low by under 10% in SiO₂ and by about a quarter in porous SiCOH, but H₂'s in hydrogenated carbon is six times too high. Against membranes that probably have pores or defects, with no mark, the activation energies of He and H₂ in SiC:H are six to eight times too high, and in the most methylated SiCOH, He's is about 20% too high and CO₂'s a third of the measured one. So a deposited film may pass a gas far more easily than these cells do.", "known_errors": "These are of the barrier to permeation in r²SCAN+rVV10, with percentages of the values' mean size. A case's cells scatter by 0.42 eV (37%) on average, as a standard deviation, so a median of five is itself rough. In cells of 22 films, nearly all of light elements, eight k-points or single points in a second code (our DFT code) each moved it by under 0.01 eV (under 1%) on average. Relaxing at the final settings moved it by 0.02 eV (1%), mostly through one cell that fell by a fifth. In the learned potential, eight copies of the cell with one molecule lowered it by 0.04 eV (3%) on average, and by up to 0.12 eV, in the 20 that converged. A harder search from another seed gave the same value, to 0.03 eV, in 24 of 28 cells, a lower one in two, a higher one in one, and no path in one. ", "film_alone": {"atoms_in_a_cell": {"N": 20, "O": 50, "Si": 40}, "density_g_per_cm3": 2.5, "median_gap_at_Γ_eV": {"r²SCAN+rVV10": 4.25, "rev-vdW-DF2": 3.69, "PBE0-D3(BJ)": 6.07, "r²SCAN": 4.33}}, "definitions": "A cell's path is the lowest that was found on which the gas can go on without end, in any one direction, through the periodic film. A window is a narrow place between two voids, and a top is a maximum of the energy along a path. The barrier to permeation is the highest top's energy minus the free gas's, and is negative where the whole path lies below that. The barrier to diffusion is that top's energy minus the cell's lowest site's, for a gas that has come to equilibrium among the sites. The gas has to stay whole, with no new covalent bond, though it may bind to a metal's ion, and H₂O, NH₃, HF and H₂ to any cation. Nothing here includes pinholes, cracks, grain boundaries, pores wider than a cell or transport after a reaction, any of which can carry far more in a real film. The potential searched the windows, dropping any hop in which the gas reacts, and it alone shows that a path joins up. DFT converged those of its tops that could be the highest, and their rivals, and then relaxed to both sides of the highest. A ring is a loop of the film's bonds at that top. The gas is followed in straight lines from the top to the minima on both sides, and may cross the smallest ring well before or after the top, which counts only if that ring is still whole. A larger ring is also named if one was found around the gas at the top. A top's lowest vibration is taken for the one along the path, and is left out. The gas's vibrations are harmonic, with the film held. One whose force constant is negative or under 0.05 eV/Å² is listed as soft, and is raised to that wherever it's used. The film's strain energy is that of its atoms as they stand, with the gas taken away, minus the relaxed film's. Two of the film's atoms count as bonded up to 0.33 Å beyond their covalent radii's sum, but not a metal to a metal, Si or Ge, nor two cations that only share an edge. A bond is listed as broken or made only if their distance also changes by more than 0.5 Å.", "cells_with_a_value": 5, "median_barrier_to_permeation_eV": {"r²SCAN+rVV10": 1.71, "rev-vdW-DF2": 1.75, "PBE0-D3(BJ)": 1.82, "r²SCAN": 2.02}, "methods_with_dispersion_agree_on_that": {"on_the_sign": true, "spread_eV": 0.11, "as_a_percent_of_r²SCAN+rVV10's": 6}, "median_barrier_to_diffusion_eV": {"r²SCAN+rVV10": 1.99, "rev-vdW-DF2": 1.99, "PBE0-D3(BJ)": 2.08, "r²SCAN": 2.05}, "r²SCAN+rVV10's_medians_with_the_gas's_zero-point_energy_eV": {"permeation": 1.78, "diffusion": 2.03}, "rough_permeability": {"about": "By transition-state theory at each cell's highest top alone: (kT/h) × (q_top/q_gas) × exp(−E/kT) × L²/(3V) ÷ RT. E is the barrier to permeation with no zero-point energy, L the path's repeat and V the cell's volume. q_top is the partition function of the gas's vibrations there, less the lowest, and q_gas the free ideal gas's in a unit volume, both from the bottoms of their wells. Every method takes r²SCAN+rVV10's vibrations. For a dilute gas, the flux through a film is this times the difference in pressure, divided by the thickness. It leaves out other paths and tops, tunnelling, the film's own motion and any change in the film on heating. It's therefore uncertain by a power of ten at best, and by many where the barrier is high, the film is cold or the cells differ.", "median_log10_of_mol_per_m_s_Pa": {"25 °C": {"r²SCAN+rVV10": -45.1, "rev-vdW-DF2": -45.7, "PBE0-D3(BJ)": -46.8, "r²SCAN": -50.3}, "200 °C": {"r²SCAN+rVV10": -34.0, "rev-vdW-DF2": -34.4, "PBE0-D3(BJ)": -35.1, "r²SCAN": -37.3}, "400 °C": {"r²SCAN+rVV10": -28.4, "rev-vdW-DF2": -28.6, "PBE0-D3(BJ)": -29.1, "r²SCAN": -30.7}, "900 °C": {"r²SCAN+rVV10": -22.5, "rev-vdW-DF2": -22.7, "PBE0-D3(BJ)": -22.9, "r²SCAN": -23.8}}, "r²SCAN+rVV10's_in_each_cell": {"25 °C": [-45.1, -54.6, -40.2, -61.6, -35.7], "200 °C": [-34.0, -40.2, -30.9, -44.7, -28.2], "400 °C": [-28.4, -32.8, -26.2, -36.0, -24.4], "900 °C": [-22.5, -25.3, -21.3, -27.2, -20.4]}}, "by_cell": {"cell 1": {"search": "The potential tried 71 windows and relaxed 14 hops among 16 sites, in 17,063 force calls. The path repeats after 19.6 Å. DFT was run at 1 of its 8 tops, and at 0 of rival paths.", "highest_top": {"energy_above_the_free_gas_eV": {"r²SCAN+rVV10": 1.71, "rev-vdW-DF2": 1.75, "PBE0-D3(BJ)": 1.82, "r²SCAN": 2.02}, "r²SCAN+rVV10": {"it_is": "a converged saddle", "zero-point_energy_above_the_free_gas's_eV": 0.07, "gas's_wavenumbers_per_cm": [210, 250, 310, 350, 2460], "gas's_bonds_Å": [1.114], "nearest_contacts_Å": "N···O 2.49, N···O 2.53, N···O 2.57, N···O 2.58, N···O 2.62, N···Si 2.80", "gas's_Bader_charge": -0.05, "from_its_centre_to_the_untouched_film's_nearest_atom_Å": 1.98, "film's_largest_move_Å": "O 0.52", "film's_strain_energy_eV": 0.65, "film's_bonds_changed": "none", "gas's_atoms_from_its_centre_Å": "N 0.05 0.50 0.23; N -0.05 -0.50 -0.23", "film's_atoms_within_4_Å_of_that_centre": "O 1.00 0.83 -2.10; O 1.74 -0.60 1.69; O -0.97 -0.71 2.26; O -2.65 -0.50 0.05; Si -0.53 1.22 -2.42; O -1.26 2.13 -1.27; Si 0.52 -1.39 2.39; O 2.89 -0.53 -0.63; Si -2.34 -1.19 1.50; N -1.62 -0.13 -2.60; Si 2.56 0.70 -1.68; O 0.48 -2.84 1.67; Si -2.98 -0.25 -1.54; Si 3.18 -0.55 0.98; N -2.14 -2.88 1.22; N 3.10 2.14 -0.90; O 1.30 1.26 3.52"}}, "barrier_to_diffusion_eV": {"r²SCAN+rVV10": 1.99, "rev-vdW-DF2": 1.99, "PBE0-D3(BJ)": 2.08, "r²SCAN": 2.05}, "the_step_across_that_top_in_r²SCAN+rVV10": {"gas's_move_Å": 7.4, "film's_largest_move_Å": 0.2, "smallest_ring_found_that_the_gas_passes_through": "Si₆NO₅", "top_above_the_minima_on_its_two_sides,_at_the_relaxations'_settings_eV": [1.72, 1.99]}}, "cell 2": {"search": "The potential tried 73 windows and relaxed 33 hops among 12 sites, in 33,334 force calls. The path repeats after 10.8 Å. DFT was run at 2 of its 3 tops, and at 2 of rival paths.", "highest_top": {"energy_above_the_free_gas_eV": {"r²SCAN+rVV10": 2.25, "rev-vdW-DF2": 2.29, "PBE0-D3(BJ)": 2.29, "r²SCAN": 2.56}, "r²SCAN+rVV10": {"it_is": "a converged saddle", "zero-point_energy_above_the_free_gas's_eV": 0.07, "gas's_wavenumbers_per_cm": [140, 230, 370, 430, 2450], "gas's_bonds_Å": [1.114], "nearest_contacts_Å": "N···O 2.36, N···O 2.38, N···O 2.42, N···O 2.50, N···O 2.60, N···Si 2.66", "gas's_Bader_charge": -0.08, "from_its_centre_to_the_untouched_film's_nearest_atom_Å": 2.18, "film's_largest_move_Å": "O 0.41", "film's_strain_energy_eV": 0.82, "film's_bonds_changed": "none", "gas's_atoms_from_its_centre_Å": "N -0.21 -0.39 0.34; N 0.21 0.39 -0.34", "film's_atoms_within_4_Å_of_that_centre": "O -0.74 2.14 0.98; O 2.52 0.11 0.05; N 0.34 -1.82 -1.84; O -2.55 0.12 0.68; Si -2.11 1.66 0.25; O 1.62 -1.97 0.99; O -1.85 1.61 -1.35; Si 1.05 -2.59 -0.45; Si 2.50 -0.69 1.49; Si -1.91 0.56 -2.59; N -2.44 -1.09 -2.19; N -0.40 0.53 -3.40; O -0.48 -0.51 3.41; Si 0.49 -0.98 -3.40; Si -1.26 -2.31 -2.45; N 2.11 0.26 2.90; O -0.03 -3.71 -0.02; Si -3.33 -1.21 1.22; Si 3.54 1.32 -0.30; Si -0.29 3.09 2.19; Si 0.65 0.64 3.75"}}, "barrier_to_diffusion_eV": {"r²SCAN+rVV10": 2.34, "rev-vdW-DF2": 2.29, "PBE0-D3(BJ)": 2.36, "r²SCAN": 2.38}, "the_step_across_that_top_in_r²SCAN+rVV10": {"gas's_move_Å": 7.3, "film's_largest_move_Å": 0.2, "smallest_ring_found_that_the_gas_passes_through": "Si₇N₃O₄", "top_above_the_minima_on_its_two_sides,_at_the_relaxations'_settings_eV": [2.32, 1.77]}}, "cell 3": {"search": "The potential tried 71 windows and relaxed 11 hops among 15 sites, in 16,517 force calls. The path repeats after 15.9 Å. DFT was run at 1 of its 4 tops, and at 0 of rival paths.", "highest_top": {"energy_above_the_free_gas_eV": {"r²SCAN+rVV10": 1.42, "rev-vdW-DF2": 1.53, "PBE0-D3(BJ)": 1.47, "r²SCAN": 1.73}, "r²SCAN+rVV10": {"it_is": "a converged saddle", "zero-point_energy_above_the_free_gas's_eV": 0.06, "gas's_wavenumbers_per_cm": [200, 250, 280, 310, 2480], "gas's_bonds_Å": [1.111], "nearest_contacts_Å": "N···O 2.50, N···O 2.54, N···N 2.70, N···O 2.71, N···Si 2.72, N···O 2.74", "gas's_Bader_charge": -0.07, "from_its_centre_to_the_untouched_film's_nearest_atom_Å": 1.89, "film's_largest_move_Å": "O 0.64", "film's_strain_energy_eV": 0.49, "film's_bonds_changed": "none", "gas's_atoms_from_its_centre_Å": "N 0.14 -0.51 0.18; N -0.13 0.51 -0.18", "film's_atoms_within_4_Å_of_that_centre": "O 2.09 0.20 -1.38; O -1.38 -0.67 2.17; N -2.38 -1.28 -0.39; Si 1.57 -1.17 -2.02; N -0.09 -1.64 -2.31; N 0.32 1.36 2.52; O 1.94 2.11 0.46; N 2.43 -0.65 1.77; O -2.68 1.51 -0.29; Si -2.33 -1.60 1.30; Si 0.81 2.64 1.51; Si -1.52 -2.27 -1.58; Si -1.22 0.76 2.88; Si 2.69 1.57 -0.85; N -0.60 3.23 0.69; Si -3.25 0.11 -0.91; Si 1.52 0.28 3.02; O 2.32 -2.30 -1.14; Si -2.22 2.59 0.85; O -2.29 1.80 2.25; O -1.78 -3.08 1.60"}}, "barrier_to_diffusion_eV": {"r²SCAN+rVV10": 1.72, "rev-vdW-DF2": 1.8, "PBE0-D3(BJ)": 1.76, "r²SCAN": 1.77}, "the_step_across_that_top_in_r²SCAN+rVV10": {"gas's_move_Å": 5.6, "film's_largest_move_Å": 0.5, "smallest_ring_found_that_the_gas_passes_through": "Si₆N₃O₃", "top_above_the_minima_on_its_two_sides,_at_the_relaxations'_settings_eV": [0.61, 1.21]}}, "cell 4": {"search": "The potential tried 72 windows and relaxed 26 hops among 13 sites, in 26,951 force calls. The path repeats after 11.4 Å. DFT was run at 1 of its 9 tops, and at 1 of rival paths.", "highest_top": {"energy_above_the_free_gas_eV": {"r²SCAN+rVV10": 2.65, "rev-vdW-DF2": 2.78, "PBE0-D3(BJ)": 2.64, "r²SCAN": 2.96}, "r²SCAN+rVV10": {"it_is": "a converged saddle", "zero-point_energy_above_the_free_gas's_eV": 0.08, "gas's_wavenumbers_per_cm": [180, 270, 410, 420, 2450], "gas's_bonds_Å": [1.114], "nearest_contacts_Å": "N···N 2.38, N···N 2.40, N···O 2.44, N···O 2.54, N···O 2.59, N···O 2.66", "gas's_Bader_charge": -0.11, "from_its_centre_to_the_untouched_film's_nearest_atom_Å": 2.06, "film's_largest_move_Å": "O 0.53", "film's_strain_energy_eV": 0.92, "film's_bonds_changed": "none", "gas's_atoms_from_its_centre_Å": "N -0.31 0.15 0.44; N 0.31 -0.15 -0.44", "film's_atoms_within_4_Å_of_that_centre": "N -2.13 -0.31 -1.03; O -0.69 -2.49 0.01; N 2.57 0.09 0.36; O 0.91 1.47 2.08; O -0.35 1.53 -2.22; O 1.13 -1.24 2.18; Si 2.04 1.62 0.95; O 1.45 2.40 -0.31; Si -1.50 0.44 -2.43; Si -2.09 -1.96 -0.54; Si 2.32 -1.48 1.11; Si 0.66 0.12 2.94; Si 0.47 2.72 -1.54; N 1.95 -2.59 -0.14; O -0.88 0.00 3.33; Si 0.51 -3.39 -0.55; O -3.16 0.31 1.80; O -0.90 -0.58 -3.53; O -3.02 -2.19 0.75; Si -3.62 0.52 -1.28; Si 3.86 0.19 -0.76"}}, "barrier_to_diffusion_eV": {"r²SCAN+rVV10": 2.76, "rev-vdW-DF2": 2.82, "PBE0-D3(BJ)": 2.71, "r²SCAN": 2.76}, "the_step_across_that_top_in_r²SCAN+rVV10": {"gas's_move_Å": 6.8, "film's_largest_move_Å": 0.2, "smallest_ring_found_that_the_gas_passes_through": "Si₆N₃O₃", "top_above_the_minima_on_its_two_sides,_at_the_relaxations'_settings_eV": [2.14, 2.76]}}, "cell 5": {"search": "The potential tried 72 windows and relaxed 24 hops among 16 sites, in 22,037 force calls. The path repeats after 11.4 Å. DFT was run at 1 of its 3 tops, and at 3 of rival paths.", "highest_top": {"energy_above_the_free_gas_eV": {"r²SCAN+rVV10": 1.14, "rev-vdW-DF2": 1.29, "PBE0-D3(BJ)": 1.16, "r²SCAN": 1.43}, "r²SCAN+rVV10": {"it_is": "a converged saddle", "zero-point_energy_above_the_free_gas's_eV": 0.06, "gas's_wavenumbers_per_cm": [190, 220, 310, 320, 2450], "gas's_bonds_Å": [1.115], "nearest_contacts_Å": "N···O 2.53, N···O 2.59, N···O 2.66, N···O 2.70, N···N 2.70, N···Si 2.71", "gas's_Bader_charge": -0.06, "from_its_centre_to_the_untouched_film's_nearest_atom_Å": 2.13, "film's_largest_move_Å": "O 0.39", "film's_strain_energy_eV": 0.4, "film's_bonds_changed": "none", "gas's_atoms_from_its_centre_Å": "N -0.55 -0.05 -0.05; N 0.55 0.05 0.05", "film's_atoms_within_4_Å_of_that_centre": "O 0.20 -1.08 -2.24; Si -0.56 1.34 2.27; N -0.95 2.44 0.92; O -1.15 -0.15 2.54; O 1.03 1.20 2.32; O 0.78 2.14 -1.64; O -0.72 -2.72 -0.53; Si 0.59 -2.42 -1.46; N 1.91 -2.36 -0.35; Si -0.27 2.99 -0.63; N 0.98 -1.96 2.27; Si -0.70 -0.29 -3.37; Si -0.46 -1.56 3.07; Si 1.48 -3.09 1.12; N -1.88 0.99 -3.21; O -1.55 3.19 -1.63; Si 1.02 2.00 -3.31"}}, "barrier_to_diffusion_eV": {"r²SCAN+rVV10": 1.24, "rev-vdW-DF2": 1.31, "PBE0-D3(BJ)": 1.23, "r²SCAN": 1.25}, "the_step_across_that_top_in_r²SCAN+rVV10": {"gas's_move_Å": 6.9, "film's_largest_move_Å": 0.2, "smallest_ring_found_that_the_gas_passes_through": "Si₇N₃O₄", "top_above_the_minima_on_its_two_sides,_at_the_relaxations'_settings_eV": [1.14, 0.86]}}}, "run_times": ["r²SCAN+rVV10 relaxation and vibrations of the free gas, in VASP (2 atoms): 443 s on 16 vCPUs (Intel Xeon).", "single points in r²SCAN+rVV10, then rev-vdW-DF2, then r²SCAN, then PBE0-D3(BJ), in VASP, 16 runs (2 to 112 atoms): 156 to 1,719 s each on 16 vCPUs (AMD EPYC, Intel Xeon).", "r²SCAN+rVV10 relaxation of the film alone, in VASP, 10 runs (110 atoms): 214 to 440 s each on 16 vCPUs (AMD EPYC, Intel Xeon).", "the search for sites and paths with the learned potential PET-MAD-S 1.6, 5 runs (112 atoms): 3,544 to 7,635 s each on 16 vCPUs (AMD EPYC).", "r²SCAN+rVV10 relaxation of the gas at a site, in VASP, 15 runs (112 atoms): 206 to 900 s each on 16 vCPUs (AMD EPYC, Intel Xeon).", "r²SCAN+rVV10 search for the saddle at a top, in VASP, 12 runs (112 atoms): 358 to 1,141 s each on 16 vCPUs (AMD EPYC, Intel Xeon).", "r²SCAN+rVV10 relaxations from both sides of the highest top, in VASP, 5 runs (112 atoms): 1,421 to 2,040 s each on 16 vCPUs (AMD EPYC, Intel Xeon).", "single points in r²SCAN+rVV10, in VASP, 10 runs (110 atoms): 231 to 446 s each on 16 vCPUs (AMD EPYC, Intel Xeon).", "r²SCAN+rVV10 vibrations of the gas in the held film, in VASP, 10 runs (112 atoms): 508 to 1,111 s each on 16 vCPUs (AMD EPYC)."]}